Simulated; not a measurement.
{"formula": "AgCrZrSe4", "space_group": "Imma", "property": "magnetic ground state among collinear orders", "method": {"name": "r²SCAN", "program": "dft", "known_error": "On insulators without a U in our tests, it told rightly whether a magnet has a net moment or is an antiferromagnet in 124 of 135, missed measured ordered moments by 0.4 μB on average, and gave an order to 9 of 22 that really have none. Its competing phases and elements may have used one too. Put on one zero, their energies agreed within 0.13 meV per atom in nine of ten, but about one magnetic run in fifty ended in another state."}, "notes": ["The moments are spins alone, and a site's is that within a sphere whose radius is about 0.4 of its atom's shortest bond.", "A label such as Se1 counts that element's sites, in the structure's order."], "caution": "Some of these results are doubtful; see the notes after them.", "structure": {"cell": {"a": 7.77, "b": 7.834, "c": 10.932}, "sites": [["Ag", "4e", 0, 0.25, 0.6361], ["Cr", "4c", 0.25, 0.25, 0.25], ["Zr", "4a", 0, 0, 0], ["Se", "8h", 0, 0.0338, 0.2453], ["Se", "8i", 0.2383, 0.25, 0.0132]], "relaxed_in": "r²SCAN", "starting_structure": "a calculated one, made by putting other elements into a structure from the Materials Project or the Crystallography Open Database and relaxing it with the learned potential PET-OMat"}, "values": {"magnetic_order": "antiferromagnetic", "kind_of_order_is_decided_in_this_method": true, "net_moment_μB_per_formula_unit": 0.0, "site_moments_μB": {"Cr": [2.96, -2.96], "Se1": [0.06, -0.06], "Se2": [0.03, -0.03]}, "list_of_orders": [{"order": "the ground state's order (spins opposed in none of the Cr–Cr pairs at 3.88 Å and all at 6.73 Å)", "energy_meV_per_magnetic_atom": -7.8}, {"order": "spins opposed in none of the Cr–Cr pairs at 3.88 Å and half at 6.73 Å", "energy_meV_per_magnetic_atom": -4.7}, {"order": "parallel spins", "energy_meV_per_magnetic_atom": 0}, {"order": "spins opposed in half of the Cr–Cr pairs at 3.88 Å and half at 6.73 Å", "energy_meV_per_magnetic_atom": 7.7}, {"order": "spins opposed in all of the Cr–Cr pairs at 3.88 Å and none at 6.73 Å", "energy_meV_per_magnetic_atom": 21}]}, "ground_state": {"method": "r²SCAN", "program": "dft", "energy_above_hull_meV_per_atom": 14}, "notes_on_the_results": {"notes": ["By their coarse meshes of k-points, the list's energies can be several meV off.", "The crystal's relaxation began in space group Ima2 with 14 atoms in the primitive cell, and ended within 0.03 Å of the higher symmetry of space group Imma.", "Spins are parallel out to 3.88 Å, and opposed in all of the Cr–Cr pairs at 6.72 Å and in 4/5 at 7.77 Å. The spins form alternating (001) layers, 5.5 Å apart.", "This is the lowest state found from eight collinear starts. The list's distances and energies, per Cr, are from rougher runs with fewer k-points, on the structure relaxed from parallel spins. With the two compared states relaxed and with the full k-points, this state lies 7.6 meV per Cr below parallel spins. The list leaves out further states, from +25 up.", "Without a U, the gap in r²SCAN of a compound with moments on an open d shell can be several times too narrow."]}}